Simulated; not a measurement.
{"formula": "Ca6Ag2NS", "space_group": "P2_1/c", "property": "Bader charges", "method": {"name": "r²SCAN+rVV10, with Bader's analysis of the density", "program": "our DFT code", "known_error": "In our tests on over 100 crystals, our DFT code's and VASP's mean charges of an element differed by 0.01 e in the median, and by about 0.3 e at most, in perchlorates, where our DFT code's match a calculation with all the electrons."}, "notes": ["A Bader charge is not an oxidation state: in a salt it's usually smaller, and in an alloy it also counts how the atoms share the space.", "Our own script averages the atoms' charges, and gives any maximum of the density on a bond between two like atoms of a non-metal or metalloid to those atoms.", "Electrons between the atoms, as in an electride, count as an atom's unless the density has a maximum there."], "caution": "The crystal's structure or ground state is in some doubt; see the notes after the results.", "values": {"mean_charges_e": {"Ca": 1.33, "Ag": -2.12, "N": -2.1, "S": -1.65}, "mean_basin_volumes_Å3": {"Ca": 16.1, "Ag": 53.2, "N": 21.3, "S": 32.5}}, "structure": {"cell": {"a": 7.054, "b": 7.234, "c": 12.263, "beta": 124.85}, "sites": [["Ca", "4e", 0.1582, 0.0145, 0.2332], ["Ca", "4e", 0.2261, 0.7227, 0.0387], ["Ca", "4e", 0.317, 0.1903, 0.0389], ["Ag", "4e", 0.2653, 0.0489, 0.7494], ["N", "2a", 0, 0, 0], ["S", "2d", 0.5, 0, 0.5]], "relaxed_in": "r²SCAN+rVV10", "starting_structure": "a calculated one from the Alexandria database"}, "ground_state": {"method": "r²SCAN+rVV10", "program": "our DFT code", "energy_above_hull_meV_per_atom": 92, "magnetic_order": "ferromagnetic", "kind_of_order_is_decided_in_this_method": false}, "notes_on_the_results": {"notes": ["The remaining notes are on the crystal's structure and ground state.", "The magnetic order is undecided, since a rougher run with opposed spins, which are slight within the atomic spheres, ended near or below parallel spins and wasn't followed up. DFT often gives a metal weak moments that the real one lacks, so this one's may not be real."]}, "run_times": {"this_property": ["Our DFT code, r²SCAN+rVV10 single point with Bader charges (20 atoms, 200 k-points, spin-polarised): 14 min on 32 vCPUs (Intel Xeon)."]}}